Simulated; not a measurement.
{"formula": "CH4N6", "space_group": "P2_1/c", "property": "electric field gradients and quadrupole couplings", "method": {"name": "r²SCAN+rVV10", "program": "dft", "known_error": "In our tests on 74 crystals, 83 quadrupole couplings of various elements lay typically 10% from the measured ones, and within 25% four times in five, though small ones can be far off."}, "notes": ["The gradients are for atoms at rest. Vzz is the tensor's principal value of largest size. A coupling is the size of eQVzz/h, for the isotope's tabulated quadrupole moment Q (Stone, IAEA, INDC(NDS)-0833, 2021). A site's number counts its element's sites in the structure's order.", "Our tests had no ²H, and no ¹⁴N in a molecule. Where water or a CH₃, NH₃ or NH₄ group turns, a measured coupling is an average, and can be far smaller.", "The remaining notes are on the crystal's structure and ground state.", "In a crystal of molecules, the gap in r²SCAN+rVV10 was typically 35 to 45% narrower than by G₀W₀ in our tests."], "caution": "Some of these results are doubtful; see the notes after them.", "structure": {"cell": {"a": 6.437, "b": 6.007, "c": 10.6, "beta": 106.33}, "sites": [["C", "4e", 0.2042, 0.1457, 0.4344], ["H", "4e", 0.077, 0.5661, 0.7828], ["H", "4e", 0.2, 0.6933, 0.933], ["H", "4e", 0.2852, 0.0446, 0.7318], ["H", "4e", 0.5185, 0.02, 0.6971], ["N", "4e", 0.1617, 0.1534, 0.8793], ["N", "4e", 0.1786, 0.5531, 0.8757], ["N", "4e", 0.2248, 0.0049, 0.9795], ["N", "4e", 0.2915, 0.1767, 0.5646], ["N", "4e", 0.3029, 0.1009, 0.0902], ["N", "4e", 0.3547, 0.0115, 0.658]], "relaxed_in": "r²SCAN+rVV10", "starting_structure": "a measured one from the Crystallography Open Database"}, "values": {"sites": {"C": {"Vzz_1e21_V_per_m2": -1.64, "asymmetry": 0.72}, "H1": {"Vzz_1e21_V_per_m2": 3.15, "asymmetry": 0.19, "isotope": "2H", "quadrupole_coupling_size_MHz": 0.218, "highest_NQR_line_MHz": 0.173}, "H2": {"Vzz_1e21_V_per_m2": 2.93, "asymmetry": 0.19, "isotope": "2H", "quadrupole_coupling_size_MHz": 0.203, "highest_NQR_line_MHz": 0.162}, "H3": {"Vzz_1e21_V_per_m2": 3.13, "asymmetry": 0.2, "isotope": "2H", "quadrupole_coupling_size_MHz": 0.216, "highest_NQR_line_MHz": 0.173}, "H4": {"Vzz_1e21_V_per_m2": 3.32, "asymmetry": 0.16, "isotope": "2H", "quadrupole_coupling_size_MHz": 0.229, "highest_NQR_line_MHz": 0.181}, "N1": {"Vzz_1e21_V_per_m2": 7.34, "asymmetry": 0.72, "Vzz_axis": "at 48° to its shortest bond (to C)", "isotope": "14N", "quadrupole_coupling_size_MHz": 3.63, "highest_NQR_line_MHz": 3.37}, "N2": {"Vzz_1e21_V_per_m2": -8.02, "asymmetry": 0.5, "Vzz_axis": "at 81° to the line to its nearest atom, an H", "isotope": "14N", "quadrupole_coupling_size_MHz": 3.96, "highest_NQR_line_MHz": 3.47}, "N3": {"Vzz_1e21_V_per_m2": -8.8, "asymmetry": 0.48, "Vzz_axis": "at 53° to its shortest bond (to N)", "isotope": "14N", "quadrupole_coupling_size_MHz": 4.35, "highest_NQR_line_MHz": 3.78}, "N4": {"Vzz_1e21_V_per_m2": -9.39, "asymmetry": 0.32, "Vzz_axis": "at 89° to its shortest bond (to C)", "isotope": "14N", "quadrupole_coupling_size_MHz": 4.64, "highest_NQR_line_MHz": 3.85}, "N5": {"Vzz_1e21_V_per_m2": -8.1, "asymmetry": 0.89, "Vzz_axis": "at 44° to its shortest bond (to N)", "isotope": "14N", "quadrupole_coupling_size_MHz": 4.0, "highest_NQR_line_MHz": 3.89}, "N6": {"Vzz_1e21_V_per_m2": -12.0, "asymmetry": 0.94, "Vzz_axis": "at 63° to the line to its nearest atom, an H", "isotope": "14N", "quadrupole_coupling_size_MHz": 5.93, "highest_NQR_line_MHz": 5.83}}}, "ground_state": {"method": "r²SCAN+rVV10", "program": "dft", "energy_above_hull_meV_per_atom": 275, "magnetic_order": "none"}, "notes_on_the_results": {"notes": ["By Löwdin's projections, N3's p orbital along the axis of Vzz holds 1.46 electrons, and the two across it 1.06 each on average; N4's p orbital along the axis of Vzz holds 1.52 electrons, and the two across it 1.09 each on average; N6's p orbital along the axis of Vzz holds 1.79 electrons, and the two across it 1.17 each on average. These counts move charge from anions to cations, so they compare only between sites with like neighbours, and to about 0.03 electron. In our tests such counts followed large changes of a gradient, but not always those of about 10%.", "Where the asymmetry is near 1, Vzz's sign and axis say little.", "The remaining notes are on the crystal's structure and ground state.", "Its volume ends 7% smaller than in the measured structure from which it began. The calculation leaves out thermal and zero-point expansion."]}, "run_times": {"this_property": ["r²SCAN+rVV10 single point with electric field gradients (44 atoms, 90 k-points): 10 s on 16 vCPUs (AMD EPYC).", "r²SCAN+rVV10 single point (44 atoms, 90 k-points): 16 s on 16 vCPUs (AMD EPYC).", "Together these used 6.9 vCPU-minutes."]}}